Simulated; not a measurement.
{"formula": "Sc4FeAu", "space_group": "C2/c", "property": "relaxed structure and formation energy", "method": {"name": "r²SCAN", "program": "our DFT code", "known_error": "On magnetic metals in our tests, it missed measured formation enthalpies by 0.08 eV per atom and volumes by 2% on average. Its competing phases and elements may have used any of our builds. Put on one zero, their energies agreed within 0.13 meV per atom in nine of ten, but about one magnetic run in fifty ended in another state."}, "notes": ["A learned potential took the relaxation's first steps, and DFT finished it. No distortion of lower symmetry was looked for, except any that an order of spins or orbitals brings, so the crystal may be unstable against one.", "The values with spin–orbit coupling rest on a further run, with no atom moved and the spins started along c. All the others leave it out. In our tests on six compounds, our DFT code and VASP differed by 0.01 eV per atom on average in the coupling's effect on the formation energy.", "The hull is built from a list of measured and predicted phases of these elements, in the same method. Most of those were relaxed by a learned potential and then loosely by DFT, which in a few left the potential's cell as it was.", "In our tests the cohesive energies of 22 transition metals missed by 0.4 eV per atom on average, and a compound carries its elements' errors in proportion.", "The states at the Fermi level are averaged over about 0.1 eV.", "A label such as Sc1 counts that element's sites, in the structure's order.", "The formation energy is relative to hcp Sc (ferromagnetic in r²SCAN, unlike the real metal; the moments lower that metal by about 40 meV per Sc atom), ferromagnetic bcc Fe and fcc Au.", "Our list of phases has no other structure of this formula, so none was compared.", "r²SCAN puts the magnetic metals Cr, Fe and Co too low in energy beside many of their compounds, so one that has been made can seem unstable, most of all where that element is among its competing phases. In our tests, the formation energies of CoSb, Co₂P, Zr₂Co, HfCo₂, FeGe, FeSi and Cr₃Si lay about 0.1 to 0.2 eV per atom above measured ones, but those of Pt's alloys with Cr or Fe (CrPt₃, FePt, FePt₃ and Fe₃Pt) lay about as far below.", "r²SCAN can give a metal moments that are too large, or that the real one lacks, and can choose the wrong order."], "structure": {"cell": {"a": 7.91, "b": 11.727, "c": 5.539, "beta": 106.05}, "sites": [["Sc", "8f", 0.1048, 0.1731, 0.0431], ["Sc", "8f", 0.2099, 0.4232, 0.3989], ["Fe", "4e", 0, 0.0012, 0.25], ["Au", "4e", 0, 0.63, 0.25]], "relaxed_in": "r²SCAN", "before_relaxation": {"source": "a calculated one from the Alexandria database", "space_group": "C2/c", "cell": {"a": 7.89, "b": 11.521, "c": 5.634, "beta": 105.48}, "sites": [["Sc", "8f", 0.1042, 0.167, 0.041], ["Sc", "8f", 0.2105, 0.4224, 0.4047], ["Fe", "4e", 0, 0.0016, 0.25], ["Au", "4e", 0, 0.6315, 0.25]]}}, "values": {"formation_energy_eV_per_atom": -0.298, "energy_above_hull_meV_per_atom": 101, "cohesive_energy_eV_per_atom": 4.33, "band_gap_eV": 0.0, "states_at_fermi_level_per_eV_per_atom": 0.8, "unenhanced_sommerfeld_coefficient_mJ_per_K2_per_mol_of_atoms": 1.89, "density_g_per_cm3": 5.82, "volume_Å3_per_atom": 20.57, "magnetic_order": "antiferromagnetic", "kind_of_order_is_decided_in_this_method": true, "net_moment_μB_per_formula_unit": 0.0, "formation_energy_with_spin_orbit_eV_per_atom": -0.314, "band_gap_with_spin_orbit_eV": 0.0, "states_at_fermi_level_with_spin_orbit_per_eV_per_atom": 0.81, "dimensions_of_bonding": 3, "is_polar": false, "nearest_neighbours_Å": {"Sc–Fe": 2.57, "Sc–Au": 2.81}, "neighbours": {"Sc1": "2 Fe at 2.57 and 2.60 Å, 2 Au at 2.81 and 3.06 Å and 8 Sc at 3.06 to 3.50 Å", "Sc2": "2 Fe at 2.71 and 2.80 Å, 3 Au (1 at 2.93, 1 at 2.95 and 1 at 3.57 Å) and 8 Sc at 3.21 to 3.50 Å", "Fe": "8 Sc at 2.57 to 2.80 Å and 2 Fe at 2.77 Å", "Au": "10 Sc (8 at 2.81 to 3.06 and 2 at 3.57 Å)"}, "lowest_mixture_of_other_formulas": [{"formula": "Sc2Au", "space_group": "Pnma", "share_of_atoms": 0.5, "formation_energy_eV_per_atom": -0.715, "structure_is_from": "the Materials Project"}, {"formula": "ScFe2", "space_group": "Fd-3m", "share_of_atoms": 0.25, "formation_energy_eV_per_atom": -0.164, "structure_is_from": "the Materials Project"}, {"formula": "Sc", "share_of_atoms": 0.25}], "energy_above_that_mixture_meV_per_atom": 101}, "run_times": {"relaxation_and_ground_state": ["The learned potential PET-OMat, first guess at the structure, which DFT may not use (12 atoms): 12 s on 4 vCPUs (AMD EPYC).", "Our DFT code, r²SCAN single point, 2 runs (12 atoms): 20 s (150 k-points, light settings) and 24 s (36 k-points, spin-polarised) on 4 vCPUs (AMD EPYC).", "Our DFT code, r²SCAN single point, 20 runs (spin-polarised): from 14 s (12 atoms, 160 k-points, light settings) to 2.2 min (24 atoms, 96 k-points, light settings) on 16 vCPUs, summing to 15 min.", "Our DFT code, r²SCAN relaxation, 3 runs: from 22 s (12 atoms, 160 k-points, 7 steps) to 55 s (24 atoms, 90 k-points, spin-polarised, 5 steps) on 16 vCPUs (AMD EPYC), summing to 2.0 min.", "Our DFT code, r²SCAN single point, 4 runs (12 atoms, spin-polarised, light settings): from 29 s (126 k-points) to 3.2 min (150 k-points) on 16 vCPUs (AMD EPYC), summing to 4.9 min.", "Our DFT code, r²SCAN single point with band energies (24 atoms, 216 k-points, bands at 174 k-points, spin-polarised): 95 s on 16 vCPUs (AMD EPYC).", "Our DFT code, r²SCAN single point with density of states (24 atoms, 40 k-points, 320-point k-mesh for the density of states, spin-polarised): 74 s on 16 vCPUs (AMD EPYC).", "Our DFT code, r²SCAN+SOC single point with density of states (24 atoms, 40 k-points, 320-point k-mesh for the density of states): 3.7 min on 16 vCPUs (AMD EPYC).", "Together these used 7.6 vCPU-hours."]}}